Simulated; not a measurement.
{"formula": "RbCu4Se3", "space_group": "P4/mmm", "property": "optical response and colour of a metal", "method": {"name": "r²SCAN", "program": "dft", "known_error": "In our tests on 21 metals, its reflectance near 633 nm missed the measured one by 4 percentage points in the median, but by 19 to 28 in copper, TiN and AuAl₂, and in an earlier test by 38 in VN."}, "notes": ["The spectrum is that of independent particles, without local fields or spin–orbit coupling. The free electrons' damping isn't calculated, but taken as 0.1 eV. The transitions between bands are smeared by 0.1 eV, and their lifetimes, which would smooth peaks and dips, are left out.", "A reflectance is a flat surface's at normal incidence, and the colour is that of its mirror reflection in daylight. They and ε are means over polarisations. The film is free-standing and has that mean ε, and the sunlight is AM1.5G. The sphere is far smaller than the wavelength, and a value for a range is a mean over photon energy.", "r²SCAN puts the filled d bands of Cu too high, so any transitions from them begin too low, in a true metal by some tenths of an eV.", "The lowest plasmon is taken as the first energy at which ε₁ rises through zero with an ε₂ under 2, or under 5 if that zero is sharp. The strongest peak of energy loss can lie far higher."], "structure": {"cell": {"a": 4.012, "c": 10.004}, "sites": [["Rb", "1a", 0, 0, 0], ["Cu", "4i", 0, 0.5, 0.3439], ["Se", "1b", 0, 0, 0.5], ["Se", "2h", 0.5, 0.5, 0.2096]], "relaxed_in": "r²SCAN", "starting_structure": "a calculated one from the Materials Project"}, "values": {"unscreened_plasma_energy_of_free_electrons_eV": 2.21, "least_unscreened_plasma_energy_over_polarisations_eV": 1.09, "polarisation_of_plasmon_and_onset": "across c", "lowest_plasmon_eV": 1.06, "interband_onset_eV": null, "width_of_clear_window_above_plasmon_eV": 0.36, "reflectance_percent": {"450 nm": 21, "550 nm": 22, "633 nm": 18, "650 nm": 18}, "permittivity_at_633_nm": {"ε1": 5.3, "ε2": 1.9}, "interband_ε2": {"0.5 eV": 10, "0.75 eV": 2.7, "1 eV": 2.3, "1.25 eV": 1.6, "1.5 eV": 1.6, "2 eV": 1.8, "3 eV": 2.8, "5 eV": 7.2}, "colour_CIELAB": {"L*": 52, "a*": -2, "b*": -1, "C*": 2}, "sunlight_absorbed_by_an_opaque_piece_percent": 74, "daylight_through_a_10_nm_film_percent": 73, "width_of_hyperbolic_range_eV": 0.0, "absorption_of_a_small_sphere_in_water_um2_per_um3": {"400 to 700 nm": 6.0, "700 to 1350 nm": 8.0}, "mean_interband_ε2_from_800_to_2500_nm": 2.7}, "ground_state": {"method": "r²SCAN", "program": "dft", "energy_above_hull_meV_per_atom": 12, "magnetic_order": "none"}, "notes_on_the_results": {"notes": ["The free electrons' plasma energy is 2.21 eV (2.6 across c and 1.1 along c). The plasmon is given for light polarised across c, where the crystal conducts best. With the transitions between bands, the lowest plasmon lies at 1.06 eV, where that polarisation's ε₁ rises through zero and ε₂, with the free electrons' part, is 0.80. By axis, the lowest plasmons are: 1.06 eV across c and 1.31 eV (a zero at 0.77 eV is too damped) along c.", "Up to 8 eV, the mean ε₂ of the transitions between bands has local peaks of 3.1 at 2.3 eV, 9.3 at 4.6 eV and 8.9 at 7.0 eV. For light polarised across c, the ε₂ of the transitions between bands is already over 1 at 0.3 eV, the lowest energy that is looked at, so no onset is given. But it falls under 1 higher up. Counting only energies below 5 eV, it stays there longest from 0.74 eV, and that stretch ends at 1.42 eV. It stays under 1 from the plasmon up to 1.42 eV, which is a clear window of 0.36 eV.", "Between 0.5 and 5 eV, a small sphere of it in water absorbs with its most prominent peak at 0.91 eV, where its cross-section for each volume is 56 μm² per μm³ and ε is −3.3 + 1.2i for the polarisation that absorbs most. The sphere's plasmon needs ε₁ near −3.5 and a small ε₂.", "From 7.15 eV to 7.63 eV, ε₁ is negative for one polarisation and positive for another, and that is the widest of several such stretches. But to count as hyperbolic it has to be larger in size than ε₂ in both, and no such range is 0.05 eV wide. Within that stretch it comes nearest at 7.56 eV, where ε is −1.0 + 6.6i across c and 2.0 + 11i along c."]}, "run_times": {"this_property": ["r²SCAN single point with independent-particle optics (8 atoms, 384 k-points, 47 empty bands): 19 min on 4 vCPUs (AMD EPYC)."]}}